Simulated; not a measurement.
{"series": "recombinative desorption, as the reaction changes (crystal: GaN; face: (10-10); cover of the other sites: none; site: two bonded surface atoms; a guest atom: with one Mg atom in the nearest like top site that isn't bonded to the site)", "what_changes": "the reaction", "about": "These values are gathered from the members' own records, and the series may have further members that aren't given here. A pair of members is compared in the methods that have both. The methods disagree on it if two put it in opposite orders, each by more than any stated margin, and it's otherwise too close to tell if one is within that margin. Signs are counted likewise. A percentage is null where the mean size is within the margin. Agreement between methods doesn't show that they're right.", "quantities": [{"quantity": "the barrier from the lowest earlier minimum on the surface to the saddle, in eV", "methods_and_checks": ["Plane-wave PAW DFT on slabs in the DFT code, with no zero-point terms. A learned potential proposed the structures, r²SCAN+rVV10 converged them, and any other method is a single point on those. This sort of step missed our check against measurements. Against 6 measured barriers to the desorption of H₂ from Si, Ge and diamond, and of HCl and HBr from Ge, with zero-point terms added and the lowest of our mechanisms for each, r²SCAN+rVV10 was off by 0.33 eV on average (15% of their mean size), and too high in 4. On the same structures the error was 0.34 eV (15%) in HSE06-D3(BJ), 0.43 eV (19%) in rev-vdW-DF2, 0.49 eV (21%) in RPBE. Of 8 differences over 0.3 eV between those cases, r²SCAN+rVV10 had the right sign in 8, and was off by 0.63 eV (39%) on average. Most of the references rest on desorption peaks with an assumed prefactor, and are uncertain by about 15%. The largest misses, on diamond, are each for one mechanism. RPBE has no dispersion term, so can put a state that dispersion binds, as it does a large adsorbed molecule, far too high. The methods' agreement is therefore also counted without it."], "members": [{"member": "CH₃* + H* → CH₄(g), at two bonded surface atoms (Ga–CH₃ and N–H)", "r²SCAN+rVV10": 2.27, "HSE06-D3(BJ)": 2.32, "rev-vdW-DF2": 2.23, "RPBE": 2.25}, {"member": "H* + H* → H₂(g), at two bonded surface atoms (Ga–H and N–H)", "r²SCAN+rVV10": 2.33, "HSE06-D3(BJ)": 2.37, "rev-vdW-DF2": 2.27, "RPBE": 2.28}], "agreement": {"margin": 0.03, "all methods but RPBE": {"on_each_member's_sign": {"agree": 2, "disagree": 0}, "on_each_pair's_order": {"agree": 1, "disagree": 0}}, "all methods": {"on_each_member's_sign": {"agree": 2, "disagree": 0}, "on_each_pair's_order": {"agree": 0, "disagree": 0, "too_close_to_tell": 1}}, "HSE06-D3(BJ) against r²SCAN+rVV10": {"on_each_member's_sign": {"agree": 2, "disagree": 0}, "on_each_pair's_order": {"agree": 1, "disagree": 0}, "mean_difference": 0.045, "mean_absolute_difference_as_percent_of_the_mean_size": 2.0, "mean_absolute_difference_in_changes_between_members_as_percent_of_their_mean_size": 16.7}, "rev-vdW-DF2 against r²SCAN+rVV10": {"on_each_member's_sign": {"agree": 2, "disagree": 0}, "on_each_pair's_order": {"agree": 1, "disagree": 0}, "mean_difference": -0.05, "mean_absolute_difference_as_percent_of_the_mean_size": 2.2, "mean_absolute_difference_in_changes_between_members_as_percent_of_their_mean_size": 33.3}, "RPBE against r²SCAN+rVV10": {"on_each_member's_sign": {"agree": 2, "disagree": 0}, "on_each_pair's_order": {"agree": 0, "disagree": 0, "too_close_to_tell": 1}, "mean_difference": -0.035, "mean_absolute_difference_as_percent_of_the_mean_size": 1.5, "mean_absolute_difference_in_changes_between_members_as_percent_of_their_mean_size": 50.0}}}, {"quantity": "the largest rise on the whole way from the reactants to the products, any desorption included, in eV", "methods_and_checks": ["Plane-wave PAW DFT on slabs in the DFT code, with no zero-point terms. A learned potential proposed the structures, r²SCAN+rVV10 converged them, and any other method is a single point on those. This sort of step missed our check against measurements. Against 6 measured barriers to the desorption of H₂ from Si, Ge and diamond, and of HCl and HBr from Ge, with zero-point terms added and the lowest of our mechanisms for each, r²SCAN+rVV10 was off by 0.33 eV on average (15% of their mean size), and too high in 4. On the same structures the error was 0.34 eV (15%) in HSE06-D3(BJ), 0.43 eV (19%) in rev-vdW-DF2, 0.49 eV (21%) in RPBE. Of 8 differences over 0.3 eV between those cases, r²SCAN+rVV10 had the right sign in 8, and was off by 0.63 eV (39%) on average. Most of the references rest on desorption peaks with an assumed prefactor, and are uncertain by about 15%. The largest misses, on diamond, are each for one mechanism. RPBE has no dispersion term, so can put a state that dispersion binds, as it does a large adsorbed molecule, far too high. The methods' agreement is therefore also counted without it."], "members": [{"member": "CH₃* + H* → CH₄(g), at two bonded surface atoms (Ga–CH₃ and N–H)", "r²SCAN+rVV10": 2.27, "HSE06-D3(BJ)": 2.32, "rev-vdW-DF2": 2.23, "RPBE": 2.25}, {"member": "H* + H* → H₂(g), at two bonded surface atoms (Ga–H and N–H)", "r²SCAN+rVV10": 2.33, "HSE06-D3(BJ)": 2.37, "rev-vdW-DF2": 2.27, "RPBE": 2.28}], "agreement": {"margin": 0.03, "all methods but RPBE": {"on_each_member's_sign": {"agree": 2, "disagree": 0}, "on_each_pair's_order": {"agree": 1, "disagree": 0}}, "all methods": {"on_each_member's_sign": {"agree": 2, "disagree": 0}, "on_each_pair's_order": {"agree": 0, "disagree": 0, "too_close_to_tell": 1}}, "HSE06-D3(BJ) against r²SCAN+rVV10": {"on_each_member's_sign": {"agree": 2, "disagree": 0}, "on_each_pair's_order": {"agree": 1, "disagree": 0}, "mean_difference": 0.045, "mean_absolute_difference_as_percent_of_the_mean_size": 2.0, "mean_absolute_difference_in_changes_between_members_as_percent_of_their_mean_size": 16.7}, "rev-vdW-DF2 against r²SCAN+rVV10": {"on_each_member's_sign": {"agree": 2, "disagree": 0}, "on_each_pair's_order": {"agree": 1, "disagree": 0}, "mean_difference": -0.05, "mean_absolute_difference_as_percent_of_the_mean_size": 2.2, "mean_absolute_difference_in_changes_between_members_as_percent_of_their_mean_size": 33.3}, "RPBE against r²SCAN+rVV10": {"on_each_member's_sign": {"agree": 2, "disagree": 0}, "on_each_pair's_order": {"agree": 0, "disagree": 0, "too_close_to_tell": 1}, "mean_difference": -0.035, "mean_absolute_difference_as_percent_of_the_mean_size": 1.5, "mean_absolute_difference_in_changes_between_members_as_percent_of_their_mean_size": 50.0}}}, {"quantity": "the reaction energy, in eV", "methods_and_checks": ["Plane-wave PAW DFT on slabs in the DFT code, with no zero-point terms. A learned potential proposed the structures, r²SCAN+rVV10 converged them, and any other method is a single point on those. This sort of step missed our check against measurements. Against 6 measured barriers to the desorption of H₂ from Si, Ge and diamond, and of HCl and HBr from Ge, with zero-point terms added and the lowest of our mechanisms for each, r²SCAN+rVV10 was off by 0.33 eV on average (15% of their mean size), and too high in 4. On the same structures the error was 0.34 eV (15%) in HSE06-D3(BJ), 0.43 eV (19%) in rev-vdW-DF2, 0.49 eV (21%) in RPBE. Of 8 differences over 0.3 eV between those cases, r²SCAN+rVV10 had the right sign in 8, and was off by 0.63 eV (39%) on average. Most of the references rest on desorption peaks with an assumed prefactor, and are uncertain by about 15%. The largest misses, on diamond, are each for one mechanism. RPBE has no dispersion term, so can put a state that dispersion binds, as it does a large adsorbed molecule, far too high. The methods' agreement is therefore also counted without it."], "members": [{"member": "CH₃* + H* → CH₄(g), at two bonded surface atoms (Ga–CH₃ and N–H)", "r²SCAN+rVV10": 1.48, "HSE06-D3(BJ)": 1.56, "rev-vdW-DF2": 1.33, "RPBE": 0.95}, {"member": "H* + H* → H₂(g), at two bonded surface atoms (Ga–H and N–H)", "r²SCAN+rVV10": 1.78, "HSE06-D3(BJ)": 1.85, "rev-vdW-DF2": 1.61, "RPBE": 1.44}], "agreement": {"margin": 0.03, "all methods but RPBE": {"on_each_member's_sign": {"agree": 2, "disagree": 0}, "on_each_pair's_order": {"agree": 1, "disagree": 0}}, "all methods": {"on_each_member's_sign": {"agree": 2, "disagree": 0}, "on_each_pair's_order": {"agree": 1, "disagree": 0}}, "HSE06-D3(BJ) against r²SCAN+rVV10": {"on_each_member's_sign": {"agree": 2, "disagree": 0}, "on_each_pair's_order": {"agree": 1, "disagree": 0}, "mean_difference": 0.075, "mean_absolute_difference_as_percent_of_the_mean_size": 4.6, "mean_absolute_difference_in_changes_between_members_as_percent_of_their_mean_size": 3.3}, "rev-vdW-DF2 against r²SCAN+rVV10": {"on_each_member's_sign": {"agree": 2, "disagree": 0}, "on_each_pair's_order": {"agree": 1, "disagree": 0}, "mean_difference": -0.16, "mean_absolute_difference_as_percent_of_the_mean_size": 9.8, "mean_absolute_difference_in_changes_between_members_as_percent_of_their_mean_size": 6.7}, "RPBE against r²SCAN+rVV10": {"on_each_member's_sign": {"agree": 2, "disagree": 0}, "on_each_pair's_order": {"agree": 1, "disagree": 0}, "mean_difference": -0.435, "mean_absolute_difference_as_percent_of_the_mean_size": 26.7, "mean_absolute_difference_in_changes_between_members_as_percent_of_their_mean_size": 63.3}}}]}